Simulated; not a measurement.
{"step": "Ti(C6H6)* → Ti* + C6H6*", "abbreviations": {"C6H6": "benzene, C6H6"}, "face": "γ-TiAl(110)", "about": "Part of a network of reactions for the thermal atomic layer deposition of TiAl on itself. The slab was cut from the crystal at rev-vdW-DF2's lattice (a = 2.808, c = 4.064 Å), and is 8.4 Å thick, with its lowest 57% of atoms held and Al outermost. Its indices are those of the usual four-atom cell, whose a is √2 times that one. In rev-vdW-DF2 it had the lowest surface energy, by only 1 to 3%, of 8 endings of 5 low-index faces that aren't polar, each in its smallest cell, at chemical potentials midway between those of the film's equilibria with its two neighbouring solids. In rev-vdW-DF2's tests of this slab with Cl, CO and an adatom, a finer k-mesh than the energies' moved an energy of adsorption by up to 0.02 eV (1.3%), a wider cell (where the site was the same) by 0.02 eV (1.4%), and more held layers by 0.09 eV (6.0%), where the percentages are of those energies' mean size. The film is taken to be this form of the crystal, though it may grow in another, or be amorphous. The clean slab has no moment in rev-vdW-DF2, but r²SCAN+rVV10 has a magnetic state that is 5 meV an atom lower, which isn't used.", "method": "Plane-wave PAW DFT in our DFT code. rev-vdW-DF2 made the structures and vibrations, from starts that learned potentials proposed, and r²SCAN+rVV10, optB88-vdW and RPBE are single points on those structures. optB88-vdW is close kin to rev-vdW-DF2, so their agreement shows little, and RPBE has no dispersion, so it binds large fragments too weakly. A star marks what is adsorbed. Each fragment is alone in its cell on a clean face, where a film that grows is crowded and rough. Energies are electronic, with no zero-point energy unless they say so. The slab is Al48Ti36, with its lowest 48 atoms held, in a cell of 1.37 nm² by 27.5 Å, with a dipole correction. Its k-mesh is 2×2 shifted for structures and 3×3 for energies, which are extrapolated from a Gaussian smearing of 0.2 eV. Each energy had a search for lower electronic states. rev-vdW-DF2's also tested for a magnet, and the other methods have spin only where it found one. Wavenumbers are with the slab held still, so by the reduced mass the stretch of a bond to one of its atoms is too low, by up to about half where that atom is much the lighter. Reactants and products are each at their lowest found, and apart, from runs that aren't among those timed here. Atoms count as bonded within 1.22 times the sum of their covalent radii plus 0.1 Å, and hollows of different stacking aren't told apart.", "search": "The learned potential PET-MAD began 64 scans, and refined the lowest, which it also tried at 24 other places. Another learned potential climbed from 32 copies of the lowest tops. DFT tried 2 of the lowest paths, and a lower one may exist. Moves between sites and conformers are taken to be faster than the step. One calculator jumped between all these structures, which is the likely cause of any warning on its trajectory's energy.", "known_errors": ["Against 15 barriers of small molecules on Ru, Rh, Ir and NiAl, derived from measurements (three are those of functionals that match molecular beams, one of them RPBE), the mean absolute error was 0.41 eV (46% of the mean size) in rev-vdW-DF2, 0.50 (55%) in r²SCAN+rVV10, 0.35 (39%) in optB88-vdW and 0.16 (18%) in RPBE. On average rev-vdW-DF2 put the 7 from the gas 0.56 eV (77%) too low, the 5 splittings on the surface 0.29 eV (31%) too low and the 3 recombinations 0.28 eV (22%) too high. In rev-vdW-DF2, 29 differences between them of over 0.2 eV (0.87 on average) were 58% off, and 86% had the right sign. So rev-vdW-DF2 missed our pass mark (0.2 eV and 25%, with differences under 50% off and 85% right in sign). RPBE met it. Trends between faces are barely tested. No measured case had a halogen, a precursor or a large ligand, or was on Mo or a silicide.", "In all 26 whole reactions that were checked against tabulated enthalpies (of metal halides, carbonyls and RuO₄), all four methods put the way from the gaseous precursor to the film too far uphill, by a mean 1.6 to 1.9 eV a molecule (47% to 57% of the mean size). Their spread doesn't show this error, and how it's shared among the steps is unknown.", "A random 162 steps were searched again on PET-MAD alone, about three times as hard and from another seed. In rev-vdW-DF2 its top was over 0.1 eV lower (about 14% of a typical barrier) in 24, and that much higher in 11. Only 10 of the lower ones were converged saddles that lead to the products, and those were at most 0.5 eV lower.", "As a test of the program alone, VASP made r²SCAN+rVV10 single points on the same structures for 1099 steps of smaller fragments without spin. Its barriers differed from our DFT code's by a mean 0.004 eV (0.6% of their mean size), and by at most 0.03."], "outcome": "The top is a saddle that was converged on DFT's forces, with a negative curvature along its mode. DFT relaxations from its two sides gave the structures before and after it. Those could stop at 0.05 eV/Å, so either may be a shelf and no true minimum.", "top_above_the_reactants_eV": {"rev-vdW-DF2": 2.39, "r²SCAN+rVV10": 2.61, "optB88-vdW": 2.25, "RPBE": 2.05, "range": "0.56 eV, 24% of their mean size (0.36 eV without RPBE)"}, "reaction_energy_eV": {"rev-vdW-DF2": 1.96, "r²SCAN+rVV10": 2.14, "optB88-vdW": 1.84, "RPBE": 1.65, "range": "0.49 eV, 26% of their mean size (0.30 eV without RPBE)", "signs": "agree"}, "rates": {"about": "By transition-state theory, at kT/h over the highest in free energy of the top and the two sides, with no tunnelling, diffusion or count of equivalent paths. Where two fragments meet, a constant is per site, and is to be multiplied by both coverages. The adsorbate's atoms vibrate harmonically on a rigid slab, with imaginary modes and those under 50 cm⁻¹ raised to that, which understates the entropy of what is loosely bound.", "°C": [200, 300, 400], "forward": {"rev-vdW-DF2_zero_point_change_to_the_top_eV": 0.0, "rev-vdW-DF2_prefactor_over_the_top_at_300_°C_per_s": "7.6e+13", "log10_rate_constant_per_s": {"rev-vdW-DF2": [-11.6, -7.1, -4.0], "r²SCAN+rVV10": [-14.1, -9.1, -5.7], "optB88-vdW": [-10.2, -6.0, -3.0], "RPBE": [-8.0, -4.2, -1.4], "range": [6.1, 4.9, 4.3], "range_without_RPBE": [3.9, 3.1, 2.7]}}, "backward": {"rev-vdW-DF2_zero_point_change_to_the_top_eV": -0.01, "rev-vdW-DF2_prefactor_over_the_top_at_300_°C_per_s": "2.8e+12", "log10_rate_constant_per_s": {"rev-vdW-DF2": [8.0, 8.8, 9.4], "r²SCAN+rVV10": [7.5, 8.4, 9.0], "optB88-vdW": [8.1, 8.9, 9.4], "RPBE": [8.3, 9.0, 9.6], "range": [0.8, 0.6, 0.6], "range_without_RPBE": [0.6, 0.5, 0.4]}}}, "in_rev-vdW-DF2": {"apart": {"Ti(C6H6)*": "Ti to 4 Al and 1 Ti", "Ti*": "Ti to 4 Al and 1 Ti", "C6H6*": "no bond to the slab"}, "along_the_path": {"before": {"eV_against_the_top_on_the_structures_mesh": -2.43, "parting_Ti1–C4_Å": 2.31, "bonded": "Ti to 4 Al and 1 Ti"}, "top": {"eV_against_the_top_on_the_structures_mesh": 0.0, "parting_Ti1–C4_Å": 4.12, "bonded": "Ti to 2 Al and 2 Ti"}, "after": {"eV_against_the_top_on_the_structures_mesh": -0.45, "parting_Ti1–C4_Å": 5.23, "bonded": "Ti to 4 Al and 1 Ti"}}, "at_the_top": {"bonds_to_the_slab_Å": {"Ti1–Al(s)": [2.59, 2.59], "Ti1–Ti(s)": [2.66, 2.67]}, "own_bonds_Å": {"C2–C4": 1.4, "C4–C6": 1.4, "C6–C8": 1.4, "C8–C10": 1.4, "C2–C12": 1.4, "C10–C12": 1.4}, "bader_charge_e": 0.19, "bader_charges_e": {"Ti1": 0.25, "C2": -0.01, "C4": -0.03, "C6": -0.04, "C8": -0.02, "C10": -0.04, "C12": -0.04}, "work_function_eV": {"clean": 4.29, "with_it": 3.77}, "d_band_centre_of_the_bonded_atoms_when_clean_eV": 1.13, "moment_of_the_cell_μB": 1.17, "largest_move_of_a_slab_atom_Å": 0.32, "wavenumbers_cm-1": "28i 31 39 40 66 79 85 199 211 385 388 600 601 668 693 829 836 945 949 976 990 998 1031 1037 1145 1162 1166 1338 1340 1464 1467 1579 1582 3053 3074 3078 3086 3092 3098", "structure_Å": "Ti1 0.00 0.00 1.05; C2 0.50 4.49 3.37; H3 -0.58 4.66 3.41; C4 1.01 3.20 3.43; H5 0.33 2.35 3.54; C6 2.40 2.98 3.36; H7 2.80 1.97 3.41; C8 3.26 4.07 3.23; H9 4.34 3.90 3.16; C10 2.75 5.37 3.16; H11 3.43 6.22 3.05; C12 1.37 5.58 3.23; H13 0.97 6.59 3.17; Ti(s) 0.01 -1.35 -1.25; Ti(s) 0.00 1.34 -1.25; Al(s) 2.35 0.00 -0.03; Al(s) -2.35 0.00 -0.02"}}, "doubts": ["Some of these results are doubtful; see the notes after them."], "notes_on_the_results": {"doubts": ["Ti(C6H6)* has a moment, but r²SCAN+rVV10 would make the whole slab a magnet. So that method ran without spin, and its energy includes rev-vdW-DF2's change with spin, of -0.01 eV.", "Ti(C6H6)* has a moment in RPBE that differs from rev-vdW-DF2's by over 2 μB, so that energy may include the slab's own magnetism.", "Ti* has a moment, but r²SCAN+rVV10 would make the whole slab a magnet. So that method ran without spin, and its energy includes rev-vdW-DF2's change with spin, of -0.03 eV.", "The top has a moment, but r²SCAN+rVV10 would make the whole slab a magnet. So that method ran without spin, and its energy includes rev-vdW-DF2's change with spin, of -0.12 eV."]}, "run_times": ["a search for a fragment's poses with the learned potential PET-MAD (97 atoms): 936 s on 16 vCPUs (Intel Xeon).", "a search for a step's saddles with the learned potential PET-MAD (97 atoms): 2,604 s on 16 vCPUs (AMD EPYC).", "rev-vdW-DF2 search for a saddle and its ends in our DFT code, with the learned potential PET-MAD choosing the steps, 2 runs (97 atoms): 1,195 to 1,248 s each on 16 vCPUs (AMD EPYC).", "rev-vdW-DF2 relaxation of a slab in our DFT code (84 atoms): 24 s on 16 vCPUs (AMD EPYC).", "rev-vdW-DF2 single point on a slab in our DFT code, with a search for lower electronic states, 4 runs (84 to 97 atoms): 22 to 337 s each on 16 vCPUs (AMD EPYC).", "r²SCAN+rVV10 single point on a slab in our DFT code, with a search for lower electronic states, 2 runs (84 to 97 atoms): 122 to 162 s each on 16 vCPUs (AMD EPYC).", "optB88-vdW single point on a slab in our DFT code, with a search for lower electronic states, 2 runs (84 to 97 atoms): 37 to 287 s each on 16 vCPUs (AMD EPYC).", "RPBE single point on a slab in our DFT code, with a search for lower electronic states, 2 runs (84 to 97 atoms): 27 to 775 s each on 16 vCPUs (AMD EPYC).", "searches for saddles and their ends with a learned potential, and not DFT (97 atoms): 8 s on one shared H100.", "rev-vdW-DF2 force constants of an adsorbate by finite differences in our DFT code, 3 runs (97 atoms): 649 to 1,811 s each on 16 vCPUs (AMD EPYC, Intel Xeon)."]}